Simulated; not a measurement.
{"material": "amorphous Ge₄₉Te₂₈Se₂₃", "nominal_atomic_percent": {"Ge": 49.0, "Se": 23.0, "Te": 28.0}, "how_its_cells_were_made": "A learned potential (a NEP) cooled 6 melts of about 100 atoms (starting temperature 1200 K) at 0.7 to 2.1 K/ps, under 0.3 GPa, and another, PET-MAD, annealed them. VASP, in r²SCAN+rVV10 without spin, then relaxed each glass's atoms and volume at 0 K. The melts were cooled under a load, which was chosen to bring six trial glasses near their measured densities. So fast a quench leaves more disorder than a real glass has, and the composition may really crystallise or unmix.", "cell": "Number 5 of 6. One cell's values scatter about the glass's.", "atoms_in_the_cell": {"Ge": 49, "Se": 23, "Te": 28}, "structure": {"method": "A learned potential's quench, last relaxed in r²SCAN+rVV10 by our DFT code.", "cubic_cell_side_angstrom": 14.235, "positions_angstrom": {"Ge": [[9.16, 0.63, 10.09], [0.88, 10.8, 0.79], [0.2, 3.06, 10.26], [8.12, 10.85, 7.77], [12.99, 12.19, 11.85], [0.14, 9.55, 3.9], [7.24, 2.6, 3.89], [12.49, 7.0, 13.81], [9.45, 10.54, 11.66], [10.53, 13.14, 0.5], [2.71, 9.14, 1.3], [4.75, 4.24, 8.52], [9.68, 3.59, 11.28], [11.06, 1.33, 4.33], [7.52, 2.42, 1.3], [0.33, 7.94, 12.71], [0.61, 2.38, 7.93], [10.92, 4.7, 2.51], [6.26, 9.94, 9.27], [5.89, 10.79, 3.14], [2.61, 10.46, 9.7], [7.58, 12.99, 6.41], [12.73, 10.51, 6.76], [0.27, 6.81, 10.45], [3.76, 7.0, 10.19], [10.02, 10.91, 3.91], [3.78, 0.99, 10.28], [13.01, 13.8, 5.06], [6.45, 6.4, 14.15], [7.48, 7.46, 2.55], [5.02, 12.45, 6.27], [12.2, 3.84, 11.12], [8.06, 5.55, 10.1], [11.04, 8.56, 3.33], [9.97, 7.48, 13.72], [1.19, 5.05, 2.58], [0.16, 3.72, 4.59], [13.88, 0.19, 1.64], [2.67, 1.53, 6.85], [6.25, 12.06, 10.74], [9.1, 3.9, 7.11], [5.05, 5.75, 3.28], [10.0, 11.16, 9.38], [3.41, 2.04, 2.9], [4.42, 0.82, 13.54], [12.9, 9.91, 1.68], [7.05, 7.51, 8.85], [2.92, 2.88, 13.22], [4.5, 3.11, 6.2]], "Se": [[10.93, 13.3, 9.95], [12.66, 14.04, 13.69], [4.35, 9.24, 11.05], [6.81, 4.78, 4.77], [4.12, 12.09, 4.06], [3.27, 4.2, 4.33], [11.94, 3.64, 4.73], [7.76, 11.96, 12.6], [10.26, 2.49, 8.92], [1.71, 4.89, 10.7], [4.9, 6.67, 7.86], [11.39, 10.66, 13.03], [7.12, 3.61, 8.7], [8.9, 1.8, 5.57], [3.2, 13.52, 7.51], [11.82, 12.03, 2.5], [6.65, 8.96, 4.4], [5.47, 1.29, 4.95], [0.51, 4.5, 6.83], [9.01, 1.4, 12.28], [8.89, 8.22, 11.71], [5.36, 2.17, 11.78], [0.79, 10.34, 12.57]], "Te": [[13.03, 6.57, 2.18], [6.88, 14.09, 9.04], [12.37, 10.0, 9.28], [2.46, 8.29, 3.77], [5.1, 10.1, 0.72], [7.93, 12.49, 3.3], [10.29, 1.43, 1.79], [1.12, 2.67, 1.21], [12.06, 6.15, 9.87], [5.81, 5.61, 11.55], [2.4, 6.99, 14.0], [9.53, 6.51, 4.13], [6.17, 0.1, 1.09], [1.29, 1.17, 11.7], [1.3, 1.21, 4.58], [1.32, 8.26, 8.58], [13.08, 0.54, 7.58], [3.98, 12.91, 11.89], [4.35, 10.14, 7.44], [1.98, 13.14, 1.09], [8.87, 8.43, 7.17], [0.71, 11.44, 5.75], [12.88, 4.46, 13.56], [10.86, 12.29, 6.12], [5.16, 4.22, 1.04], [8.92, 5.15, 14.18], [12.8, 8.15, 5.6], [9.05, 9.26, 1.18]]}}, "density": {"method": "The volume that VASP's r²SCAN+rVV10 gave after the learned potential's quench.", "known_error": "It was about 4% under the measured density in 32 chalcogenide glasses and films.", "g_per_cm3": 5.15}, "thermal_conductivity": {"method": "Calculated by the harmonic theory of Allen and Feldman, in r²SCAN+rVV10 without spin, by our plane-wave PAW DFT code. That relaxed the cell's atoms again at its volume, to 0.003 eV/Å, and found its force constants by perturbation theory, at 300 eV and Γ. They were interpolated to 4×4×4 wavevectors. The long-ranged forces of the Born charges are left out in this cell, where the filled and empty levels at that k-point, which may be a defect's, lie within 0.5 eV, and the levels there are smeared by 0.05 eV. A mode's diffusivity sums its couplings to the others by the heat flux, and we gave that sum's delta function a Gaussian's standard deviation of 0.36 meV, which is four spacings of the lower half of the modes. The modes have Bose–Einstein statistics, and the structure is frozen at every temperature. Anharmonicity, the long free paths of sound waves, any electrons' heat and a film's interfaces are left out.", "known_error": "It usually reads low, and it failed its check on changes. For about 35 chalcogenide glasses and films at room temperature, it gave a median of about 0.75 of the measured value, and 0.6 to 1.15 for eight in ten. Most bulk selenides read about 0.7, as did Ge₂Sb₂Te₅, the best-measured film, while one laboratory's films and two Te-rich glasses mostly read high. It followed the changes among bulk Ge–Ga–Se glasses, but among like tellurides it did worse than assuming none. Other temperatures are unchecked, and many such glasses soften or crystallise below 600 K.", "at_300_k_w_per_m_k": 0.179, "along_x_y_and_z_at_300_k_w_per_m_k": [0.193, 0.167, 0.178], "by_temperature_w_per_m_k": {"100 K": 0.164, "150 K": 0.173, "200 K": 0.176, "250 K": 0.178, "300 K": 0.179, "400 K": 0.18, "500 K": 0.181, "600 K": 0.181}}, "notes_on_the_results": {"remarks": ["1 of the 6 melts showed Bragg peaks at first, and ended amorphous only when cooled again, faster."]}, "run_times": ["r²SCAN+rVV10 relaxation, perturbation theory and Allen–Feldman sums in our DFT code (100 atoms): 888 s on 16 vCPUs (AMD EPYC)."]}